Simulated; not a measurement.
{"formula": "C10H20N2O3", "space_group": "P1", "property": "band gap", "method": {"name": "HSE06, without phonons or spin–orbit coupling, but for the values that name the coupling", "program": "dft", "known_error": "In our tests on crystals of molecules or rare-gas atoms, HSE06's gap was 2 to 4.6 eV narrower than our G₀W₀'s and 3.8 narrower than one measured band gap, though 0.3 above one edge of absorption."}, "notes": ["Coordinates of k are in the reciprocal axes of the conventional cell."], "caution": "The crystal's structure or ground state is in some doubt; see the notes after the results.", "values": {"band_gap_eV": 6.53, "gap_type": "indirect", "valence_top_at": "zone-boundary point k = (0, 0, 0.5)", "conduction_bottom_at": "zone-boundary point k = (0, 0.5, 0.5)", "least_direct_gap_eV": 6.56, "least_direct_gap_at": "Γ", "band_gap_with_spin_orbit_eV": 6.53}, "structure": {"cell": {"a": 5.031, "b": 9.677, "c": 12.221, "alpha": 77.89, "beta": 83.01, "gamma": 89.89}, "sites": [["C", "1a", 0, 0, 0], ["C", "1a", 0.0669, 0.8418, 0.5535], ["C", "1a", 0.0453, 0.1072, 0.0698], ["C", "1a", 0.1921, 0.0618, 0.4157], ["C", "1a", 0.1979, 0.2955, 0.8978], ["C", "1a", 0.2061, 0.8364, 0.8893], ["C", "1a", 0.369, 0.1183, 0.489], ["C", "1a", 0.3486, 0.9919, 0.3285], ["C", "1a", 0.5209, 0.512, 0.3332], ["C", "1a", 0.5275, 0.678, 0.1418], ["C", "1a", 0.6684, 0.14, 0.7131], ["C", "1a", 0.6921, 0.5901, 0.7846], ["C", "1a", 0.6912, 0.5995, 0.2309], ["C", "1a", 0.7907, 0.5313, 0.5914], ["C", "1a", 0.849, 0.3781, 0.6347], ["C", "1a", 0.8044, 0.4125, 0.1262], ["C", "1a", 0.8677, 0.6235, 0.6717], ["C", "1a", 0.8724, 0.7037, 0.266], ["C", "1a", 1.0233, 0.18, 0.3599], ["C", "1a", 0.9985, 0.2573, 0.0038], ["H", "1a", 0.1477, 0.7297, 0.9371], ["H", "1a", 0.1513, 0.2541, 0.2956], ["H", "1a", 0.0613, 0.8707, 0.8301], ["H", "1a", 0.1683, 0.4027, 0.852], ["H", "1a", 0.1759, 0.2243, 0.8411], ["H", "1a", 0.2049, 0.3886, 0.0866], ["H", "1a", 0.2454, 0.1516, 0.5581], ["H", "1a", 0.2118, 0.9393, 0.2865], ["H", "1a", 0.2481, 0.1026, 0.0936], ["H", "1a", 0.4041, 0.8328, 0.8431], ["H", "1a", 0.4023, 0.2888, 0.9199], ["H", "1a", 0.4006, 0.9597, 0.9816], ["H", "1a", 0.4115, 0.5824, 0.381], ["H", "1a", 0.378, 0.4438, 0.3084], ["H", "1a", 0.513, 0.0414, 0.5214], ["H", "1a", 0.4784, 0.2119, 0.4386], ["H", "1a", 0.4374, 0.7686, 0.171], ["H", "1a", 0.3687, 0.6118, 0.1255], ["H", "1a", 0.4847, 0.915, 0.3677], ["H", "1a", 0.4635, 0.0731, 0.2647], ["H", "1a", 0.4511, 0.3239, 0.6528], ["H", "1a", 0.4723, 0.0878, 0.7264], ["H", "1a", 0.4827, 0.6118, 0.7732], ["H", "1a", 0.5801, 0.5466, 0.579], ["H", "1a", 0.6487, 0.4474, 0.3887], ["H", "1a", 0.6581, 0.7197, 0.0638], ["H", "1a", 0.6677, 0.8041, 0.5965], ["H", "1a", 0.7038, 0.4787, 0.8247], ["H", "1a", 0.7462, 0.1266, 0.7941], ["H", "1a", 0.7538, 0.6536, 0.8416], ["H", "1a", 0.7525, 0.7694, 0.3144], ["H", "1a", 0.8032, 0.0896, 0.6571], ["H", "1a", 0.9136, 0.5662, 0.5101], ["H", "1a", 0.7939, 0.2604, 0.9822], ["H", "1a", 0.8677, 0.1386, 0.3199], ["H", "1a", 0.9283, 0.2364, 0.4222], ["H", "1a", 1.0172, 0.648, 0.3177], ["H", "1a", 0.9816, 0.7717, 0.1916], ["H", "1a", 0.9019, 0.0834, 0.1462], ["H", "1a", 1.0773, 0.6054, 0.6837], ["O", "1a", 0.0815, 0.3395, 0.6447], ["O", "1a", 0.298, 0.802, 0.5567], ["O", "1a", 0.571, 0.3769, 0.1246], ["O", "1a", 0.7737, 0.9778, 0.9761], ["O", "1a", 0.8848, 0.5084, 0.1816], ["O", "1a", 0.9908, 0.9605, 0.4872], ["N", "1a", 0.2173, 0.935, 0.9629], ["N", "1a", 0.6384, 0.2882, 0.6635], ["N", "1a", 0.8502, 0.772, 0.6183], ["N", "1a", 1.0195, 0.3612, 0.0722]], "relaxed_in": "r²SCAN+rVV10", "starting_structure": "a measured one from the Crystallography Open Database"}, "ground_state": {"method": "r²SCAN+rVV10", "program": "dft", "energy_above_hull_meV_per_atom": 94, "band_gap_eV": 5.38, "magnetic_order": "none"}, "notes_on_the_results": {"notes": ["Spin–orbit coupling doesn't change the gap in r²SCAN on this structure, and so is taken not to change HSE06's.", "The remaining notes are on the crystal's structure and ground state.", "The crystal's relaxation moved far from the starting structure.", "Its volume ends 12% smaller and its cell's c ends 11% shorter than in the measured structure from which it began. The calculation leaves out thermal and zero-point expansion."]}, "run_times": {"this_property": ["HSE06 single point with band energies (70 atoms, 12 k-points, bands at 4 k-points): 33 s on 32 vCPUs (AMD EPYC).", "r²SCAN single point, 2 runs (70 atoms): 12 s (20 k-points) and 51 s (84 k-points) on 16 vCPUs (AMD EPYC).", "r²SCAN single point with band energies, 2 runs (70 atoms, 20 k-points): 41 s (bands at 59 k-points) and 52 s (bands at 82 k-points) on 16 vCPUs (AMD EPYC).", "r²SCAN+SOC single point with band energies (70 atoms, 20 k-points, with a search for the band edges over many further k-points): 2.2 min on 16 vCPUs (AMD EPYC).", "Together these used 95 vCPU-minutes.", "Of these, the runs added for a study of the band edges with spin–orbit coupling (methods run: r²SCAN, r²SCAN+SOC) used 78 vCPU-minutes.", "A calculation may also rest on runs that weren't added for it."]}}